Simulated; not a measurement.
{"formula": "SrNiF6", "space_group": "R-3m", "property": "relaxed structure and formation energy", "method": {"name": "r²SCAN", "program": "dft", "known_error": "On oxides and halides in our tests, it missed measured formation enthalpies by 0.07 eV per atom and volumes by 1% on average. Its competing phases and elements may have used any of our builds. Put on one zero, their energies agreed within 0.13 meV per atom in nine of ten, but about one magnetic run in fifty ended in another state."}, "notes": ["A learned potential took the relaxation's first steps, and DFT finished it. No distortion of lower symmetry was looked for, except any that an order of spins or orbitals brings, so the crystal may be unstable against one.", "The hull is built from a list of measured and predicted phases of these elements, in the same method. Most of those were relaxed by a learned potential and then loosely by DFT, which in a few left the potential's cell as it was.", "In our tests the cohesive energies of 22 transition metals missed by 0.4 eV per atom on average, and a compound carries its elements' errors in proportion.", "The gap of a halide in r²SCAN is typically 25 to 35% too narrow, by our tests."], "values": {"formation_energy_eV_per_atom": -2.744, "energy_above_hull_meV_per_atom": 0, "cohesive_energy_eV_per_atom": 4.21, "band_gap_eV": 2.1, "gap_is_direct": false, "least_direct_gap_eV": 2.16, "density_g_per_cm3": 4.48, "volume_Å3_per_atom": 12.07, "magnetic_order": "none", "dimensions_of_bonding": 3, "is_polar": false, "nearest_neighbours_Å": {"Ni–F": 1.77, "Sr–F": 2.65}, "neighbours": {"Sr": "12 F (6 at 2.65 and 6 at 2.69 Å)", "Ni": "6 F at 1.77 Å [NiF₆ octahedron]", "F": "1 Ni at 1.77 Å and 2 Sr at 2.65 and 2.69 Å"}, "shortest_distances_of_other_pairs_Å": {"Sr–Ni": 3.31}, "lowest_mixture_of_other_formulas": [{"formula": "SrNiF5", "space_group": "P2_12_12_1", "share_of_atoms": 0.875, "formation_energy_eV_per_atom": -2.973, "structure_is_by_analogy": true}, {"formula": "F2", "space_group": "C2/c", "share_of_atoms": 0.125, "formation_energy_eV_per_atom": -0.048, "structure_is_from": "the Materials Project"}], "energy_above_that_mixture_meV_per_atom": -137}, "measured": ["Measured at an unlisted temperature: a = 7.074 Å and c = 6.656 Å (Hoppe, Journal of Fluorine Chemistry 11, 251, 1978; COD 1541846). The relaxed volume is 0.4% larger. In the measured cell, the relaxed fractional coordinates put every atom within 0.08 Å of its measured place.", "Measured: volume 12.02 Å³/atom (diffraction)."], "structure": {"cell": {"a": 7.106, "c": 6.625}, "sites": [["Sr", "3a", 0, 0, 0], ["Ni", "3b", 0, 0, 0.5], ["F", "18h", 0.115, 0.885, 0.6614]], "relaxed_in": "r²SCAN", "before_relaxation": {"source": "a measured one from the Crystallography Open Database", "space_group": "R-3m", "cell": {"a": 7.074, "c": 6.656}, "sites": [["Sr", "3a", 0, 0, 0], ["Ni", "3b", 0, 0, 0.5], ["F", "18h", 0.12, 0.88, 0.656]]}}, "notes_on_the_results": {"notes": ["Through its 12 F, Sr shares faces with 2 Ni, edges with 6 Sr, and corners with 6 Ni. Through its 6 F, Ni shares faces with 2 Sr, and corners with 6 Sr.", "The formation energy is relative to fcc Sr (ferromagnetic in r²SCAN, unlike the real metal; the moments lower that metal by about 8 meV per Sr atom), ferromagnetic fcc Ni and F₂ molecules.", "An estimate puts this formula's other structure higher. It rests on a stored DFT result in the DFT code's r²SCAN. The nearest is in space group R-3, and is estimated to lie about 35 meV per atom higher.", "The relaxed crystal is itself among the listed phases, one from the Materials Project, and the Materials Project or the COD lists a sample in its space group.", "No moments survive from a start with parallel spins.", "The band gap is indirect, from the zone-boundary point k = (0.5, 0.5, 0) to Γ. The least direct gap lies at the zone-boundary point k = (0.5, 0.5, 0). Here k is in the reciprocal axes of the conventional cell."]}, "run_times": {"relaxation_and_ground_state": ["r²SCAN single point, 2 runs (8 atoms): 8 s (100 k-points, spin-polarised) and 8 s (432 k-points) on 4 vCPUs (AMD EPYC).", "r²SCAN relaxation (8 atoms, 100 k-points, 6 steps): 9 s on 4 vCPUs (AMD EPYC).", "r²SCAN single point with band energies, 2 runs (8 atoms, 100 k-points): 7 s (bands at 30 k-points) and 8 s (bands at 82 k-points) on 4 vCPUs (AMD EPYC).", "Together these used 2.7 vCPU-minutes."]}}